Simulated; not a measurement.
{"formula": "K2NbBrCl6", "space_group": "P1", "property": "band gap", "method": {"name": "HSE06, without phonons or spin–orbit coupling, but for the values that name the coupling", "program": "dft", "known_error": "We have no test on such crystals, and in our tests on other compounds of early transition metals HSE06 was usually wider than the measured gap, mostly an edge of absorption, by 0.4 to 1.0 eV."}, "caution": "The crystal's structure or ground state is in some doubt; see the notes after the results.", "structure": {"cell": {"a": 6.526, "b": 6.917, "c": 8.659, "alpha": 75.76, "beta": 83.64, "gamma": 62.28}, "sites": [["K", "1a", 0, 0, 0], ["K", "1a", 0.3999, 0.3556, 0.6245], ["Nb", "1a", 0.306, 0.3188, 0.1393], ["Br", "1a", 0.9357, 0.2633, 0.6489], ["Cl", "1a", 0.1166, 0.5915, 0.2948], ["Cl", "1a", 0.2203, 0.0575, 0.3166], ["Cl", "1a", 0.422, 0.5556, 0.9372], ["Cl", "1a", 0.4954, 0.0423, 0.9767], ["Cl", "1a", 0.6518, 0.1974, 0.2791], ["Cl", "1a", 0.9609, 0.4766, 0.9956]], "relaxed_in": "r²SCAN+rVV10", "starting_structure": "a calculated one from the Alexandria database"}, "values": {"band_gap_eV": 1.66, "gap_type": "direct", "valence_top_at": "Γ", "conduction_bottom_at": "Γ", "least_direct_gap_eV": 1.66, "band_gap_with_spin_orbit_eV": 1.58}, "ground_state": {"method": "r²SCAN+rVV10", "program": "dft", "energy_above_hull_meV_per_atom": 80, "band_gap_eV": 1.08, "magnetic_order": "none"}, "notes_on_the_results": {"notes": ["The gap with spin–orbit coupling is HSE06's, less the 0.08 eV that the coupling takes from the gap in r²SCAN on this structure.", "The remaining notes are on the crystal's structure and ground state.", "The crystal's relaxation moved far from the starting structure.", "Started from a learned potential's guess instead, DFT relaxes the crystal into another form, with space group P1 and 32.42 Å³ per atom, which is 9 meV per atom lower, and which the energy above the hull doesn't count."]}, "run_times": {"this_property": ["HSE06 single point with band energies (10 atoms, 48 k-points, bands at 5 k-points): 36 s on 32 vCPUs (Intel Xeon).", "r²SCAN single point (10 atoms, 32 k-points): 23 s on 4 vCPUs (Intel Xeon).", "r²SCAN single point (10 atoms, 140 k-points): 17 s on 16 vCPUs (Intel Xeon).", "r²SCAN single point with band energies (10 atoms, 32 k-points, bands at 116 k-points): 17 s on 16 vCPUs (Intel Xeon).", "r²SCAN single point with band energies (10 atoms, 32 k-points, bands at 29 k-points): 20 s on 4 vCPUs (Intel Xeon).", "r²SCAN+SOC single point with band energies (10 atoms, 32 k-points, with a search for the band edges over many further k-points): 78 s on 16 vCPUs (Intel Xeon).", "Together these used 52 vCPU-minutes.", "Of these, the runs added for a study of the band edges with spin–orbit coupling (methods run: r²SCAN, r²SCAN+SOC) used 33 vCPU-minutes.", "A calculation may also rest on runs that weren't added for it."]}}